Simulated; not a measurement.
{"formula": "SrMgSnSe4", "space_group": "Fdd2", "property": "relaxed structure and ground state", "method": {"name": "SCAN", "program": "VASP 6.6.1", "in_general": "The crystal is relaxed with density functional theory in VASP, a plane-wave PAW code, using SCAN, a meta-GGA functional, with spin. DFT starts from a learned potential's guess (PET-MAD or PET-OMat) where that lies near the starting structure, and from the starting structure too where the guess goes far. A few collinear magnetic orders are tried wherever a moment survives, and the relaxation keeps the starting symmetry unless such an order lowers it. All this is at 0 K, for perfectly ordered crystals, without zero-point energy, spin–orbit coupling, a Hubbard U or long-range dispersion forces. VASP gives the energies, forces and stresses, and our own optimiser moves the atoms and the cell, with the stress corrected for the finite cutoff."}, "values": {"volume_Å3_per_atom": 28.84, "density_g_per_cm3": 4.5, "formation_energy_eV_per_atom": -1.232, "band_gap_eV": 2.32, "least_direct_gap_eV": 2.32, "magnetic_order": "none"}, "structure": {"cell": {"a": 21.85, "b": 22.001, "c": 13.439}, "sites": [["Sr", "8a", 0, 0, 0], ["Sr", "8a", 0, 0, 0.496], ["Sr", "16b", 0.002, 0.2472, 0.9976], ["Mg", "16b", 0.0732, 0.3745, 0.2828], ["Mg", "16b", 0.1122, 0.3765, 0.7501], ["Sn", "16b", 0.0698, 0.1251, 0.2072], ["Sn", "16b", 0.1147, 0.1248, 0.747], ["Se", "16b", 0.0314, 0.1233, 0.8761], ["Se", "16b", 0.032, 0.3758, 0.6145], ["Se", "16b", 0.0377, 0.3743, 0.1021], ["Se", "16b", 0.0398, 0.1269, 0.3883], ["Se", "16b", 0.1233, 0.2144, 0.6281], ["Se", "16b", 0.1238, 0.037, 0.6245], ["Se", "16b", 0.1242, 0.0352, 0.1283], ["Se", "16b", 0.1242, 0.214, 0.1252]], "relaxed_in": "SCAN", "starting_structure": "a measured one from the Crystallography Open Database", "before_relaxation": {"space_group": "Fdd2", "cell": {"a": 21.76, "b": 21.858, "c": 13.406}, "sites": [["Sr", "8a", 0, 0, 0], ["Sr", "8a", 0, 0, 0.4958], ["Sr", "16b", 0.002, 0.2473, 0.9963], ["Mg", "16b", 0.0738, 0.3746, 0.2809], ["Mg", "16b", 0.1118, 0.3765, 0.7493], ["Sn", "16b", 0.0693, 0.1251, 0.2063], ["Sn", "16b", 0.1148, 0.1246, 0.7467], ["Se", "16b", 0.0317, 0.1232, 0.875], ["Se", "16b", 0.0323, 0.3758, 0.614], ["Se", "16b", 0.0377, 0.3743, 0.1014], ["Se", "16b", 0.0395, 0.1267, 0.3861], ["Se", "16b", 0.1225, 0.2146, 0.6289], ["Se", "16b", 0.1234, 0.037, 0.6249], ["Se", "16b", 0.1241, 0.0352, 0.1288], ["Se", "16b", 0.1236, 0.2144, 0.1262]]}}, "measured": ["Measured at an unlisted temperature: a = 21.760 Å, b = 21.858 Å and c = 13.406 Å (Assoud et al., Chemistry of Materials, 2004; COD 4000405). The relaxed volume is 1.3% larger. In the measured cell, the relaxed fractional coordinates put every atom within 0.03 Å of its measured place."], "notes_on_the_results": {"notes": ["Relaxed SrMgSnSe₄: space group Fdd2, 56 atoms in the primitive cell, 28.84 Å³ per atom, 4.50 g/cm³", "Neighbours: Sr1, Sr2 and Sr3 have 8 Se at 3.21 to 3.36 Å. Mg1 and Mg2 have 4 Se at 2.53 to 2.62 Å [MgSe₄, with angles of 97 to 127°]. Sn1 and Sn2 have 4 Se at 2.51 to 2.56 Å [SnSe₄, with angles of 100 to 122°]. Se1, Se2, Se3, Se4, Se5, Se6, Se7 and Se8 have 1 Sn at 2.51 to 2.56 Å, 1 Mg at 2.53 to 2.62 Å and 2 Sr at 3.21 to 3.36 Å. The shortest Mg–Sn distance is 3.31 Å.", "Formation energy: −1.232 eV per atom, from fcc Sr (space group Fm-3m, ferromagnetic in SCAN, unlike the real metal), hcp Mg (space group P6_3/mmc), grey Sn (space group Fd-3m) and trigonal Se (space group P3_121).", "Magnetism: no moments survive from a start with parallel spins.", "Band gap (SCAN): 2.32 eV, direct, at Γ."]}, "run_times": {"this_calculation": ["The learned potential PET-MAD, first guess at the structure, which DFT may not use (56 atoms): 12 s on 4 vCPUs (Intel Xeon).", "VASP, SCAN single point, 2 runs (56 atoms): 32 min (4 k-points, spin-polarised, light settings) and 49 min (16 k-points) on 16 vCPUs (AMD EPYC).", "The learned potential PET-OMat, finite-difference Hessian to precondition DFT's relaxation (56 atoms): 14 s on 4 vCPUs (Intel Xeon).", "VASP, SCAN relaxation (56 atoms, 4 k-points, 3 steps): 33 min on 16 vCPUs (Intel Xeon).", "VASP, SCAN single point with band energies (56 atoms, 9 k-points, bands at 26 k-points): 89 min on 16 vCPUs (AMD EPYC).", "Together these used 54 vCPU-hours."]}}